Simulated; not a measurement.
{"formula": "Sc4PtCu2Al", "space_group": "R-3m", "property": "orbital make-up of the electronic states", "method": {"name": "r²SCAN, with Löwdin's projections of the states", "program": "our DFT code", "known_error": "In our tests on 61 crystals, our DFT code and VASP agreed within 0.05 eV on a centre and 1 point on a share nine times in ten, but another choice of orbitals often changes a share by 10 to 60% of itself, and typically moves a centre by 0.1 eV, or by 0.3 for an early metal's d and 0.7 for a metal's p."}, "notes": ["Our DFT code projects the states on free atoms' orbitals, made orthogonal by Löwdin's method, and our own script averages over energy, so counts and shares are approximate.", "A shell's centre is the mean energy of the middle 80% of its filled states, over all its element's atoms, and its marks are the means around their 10% and 90% points. Its count includes its share of the bonds, so a formally empty shell has one too.", "Energies are from the Fermi level, and states are counted down to −12 eV, or −17 for Sc 3d and Al 3p. A shell may have gaps between its marks, so its centre is a mean and needn't be a level. Weight in a distant band can pull a mark far out, and the centre too.", "Densities of states are of both spins, and are converged to about 5%, except beside narrow peaks and in dips. Those at the Fermi level are averaged over about 0.1 eV, so beside a steep edge they take in its tail.", "The rest of the states lies in shells that aren't named, such as most elements' outer s, or in no orbital, as between the atoms. Most metals' empty p shells aren't projected on, so their neighbours' counts and shares take in part of that weight.", "The d shell of Sc is wide enough to take in part of the neighbours' states, so its weight in the filled states and at the Fermi level can be too high.", "These states are calculated without spin–orbit coupling, which would split Pt 5d."], "structure": {"cell": {"a": 4.64, "c": 22.923}, "sites": [["Sc", "6c", 0, 0, 0.1201], ["Sc", "6c", 0, 0, 0.3719], ["Pt", "3a", 0, 0, 0], ["Cu", "6c", 0, 0, 0.2391], ["Al", "3b", 0, 0, 0.5]], "relaxed_in": "r²SCAN", "starting_structure": "a calculated one from the Alexandria database"}, "values": {"filled_shells": {"Sc 3d": {"electrons_per_atom": 1.9, "centre_eV": -2.12, "lower_mark_eV": -4.6, "upper_mark_eV": -0.3}, "Pt 5d": {"electrons_per_atom": 9.0, "centre_eV": -4.03, "lower_mark_eV": -4.6, "upper_mark_eV": -2.9}, "Cu 3d": {"electrons_per_atom": 9.7, "centre_eV": -3.22, "lower_mark_eV": -3.7, "upper_mark_eV": -2.6}, "Al 3p": {"electrons_per_atom": 2.8, "centre_eV": -2.28, "lower_mark_eV": -4.7, "upper_mark_eV": -0.7}}, "states_at_the_fermi_level_per_eV_per_atom": 0.71, "mean_states_per_eV_per_atom_in_ranges_from_the_fermi_level": {"−1.5 to 0 eV": 0.59, "−0.3 to 0 eV": 0.61, "0 to 0.3 eV": 0.63, "0 to 1.5 eV": 0.85}, "shares_at_the_fermi_level_percent": {"Sc 3d": 62, "Al 3p": 7, "Cu 3d": 5, "Pt 5d": 2, "the rest": 24}, "states_at_the_fermi_level_per_eV_per_atom_of_its_element": {"Sc 3d": 0.88, "Pt 5d": 0.13, "Cu 3d": 0.13, "Al 3p": 0.38}}, "ground_state": {"method": "r²SCAN", "program": "our DFT code", "energy_above_hull_meV_per_atom": 25, "magnetic_order": "none"}, "notes_on_the_results": {"notes": ["Within 1.5 eV of the Fermi level the density of states, per eV and atom and averaged over about 0.1 eV, is highest (1.66) at the upper end of that range. Within 1.5 eV of the Fermi level it is lowest (0.46) at −0.50 eV."]}, "run_times": {"this_property": ["Our DFT code, r²SCAN single point with density of states (8 atoms, 9×9×9 k-mesh, 17×17×17 k-mesh for the density of states): 23 s on 16 vCPUs (AMD EPYC)."]}}